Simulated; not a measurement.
{"material": "amorphous SiO₂/largely crystalline HfO₂ with an oxide layer of 75% Sn and 25% Tc", "family": "dipole layers between amorphous silica and largely crystalline hafnia", "design": {"dopant": "Tc", "codopant": "Sn", "share": 75}, "added_cations_1e14_per_cm2": {"Sn": 5.44, "Tc": 1.81}, "method": "Learned potentials made this structure. NEP89 quenched the two films, and PET-MAD relaxed them, and then, with every mass set to 25 u, melted the middle of the stack at 5000 K, held it at 3200 K for 4.5 ps, cooled it to 1400 K in 9 ps and then to 100 K, and relaxed it. r²SCAN at 500 eV (PAW, Γ point, dipole correction) then relaxed it for up to 12 steps, towards 0.12 eV/Å. Atoms tagged 0 stayed where the potentials put them, and those tagged 2 moved as one body. The undoped stacks' and crystalline oxides' values were calculated beforehand in the DFT code, with the same PAW files. A threshold shift is the vacuum step of a blank, which is the same stack with a layer of HfO₂, less this stack's. In trials with Tc alone, no chain of bonds joined the silica to the hafnia in 8 of 11 cells. The shift of such a cell is that of two separate faces with the oxide between them, and not of a bonded gate stack.", "check_against_measurements": "This method missed its check: for six elements, differences between mean shifts were 0.32 V off, where 0.25 was allowed and predicting no change gives 0.44. That supports a large change's direction, and not its size. The other quantities are unchecked. No measured shift was compared for Sn. No measured shift was compared for Tc.", "limits": "There is no silicon channel, gate metal or fixed charge, and the layer was put at the interface by hand. The potentials have no explicit long-range electrostatics. PET-MAD's energies favour large dipoles more than r²SCAN's do, so it probably exaggerates differences between layers. The slab's free faces can set its gap. The melt's height is fixed by an assumed volume for each oxide, which the added thickness mostly repeats.", "note": "This is one small glass. Its step scatters from glass to glass by 0.6 to 1.2 V, depending on the layer, so only the mean of many is a prediction. A state's shares are as the DFT code divides it among the atoms, and another division would give other shares.", "zero_of_the_shifts": "The blank only adds HfO₂ to HfO₂, which should shift nothing, yet its vacuum step lies 0.26 ± 0.05 V from that of the stack with no layer, for an unknown cause. So the zero of these shifts is unsure by about that much, and those from the blank were mostly more negative than the measured ones.", "threshold_shift_of_all_cells_V": {"mean": 0.016, "standard_error": 0.079, "cells": 110, "mean_from_the_stack_with_no_layer": 0.303}, "left_out_of_the_mean_because": "the gap was under 0.2 eV", "r2SCAN": {"vacuum_step_hafnia_less_silica_eV": -1.645, "slab_gap_eV": 0.065, "highest_filled_state_shares": {"O": 0.42, "Si": 0.01, "Hf": 0.02, "Sn": 0.02, "Tc": 0.53}, "lowest_empty_state_shares": {"O": 0.44, "Si": 0.0, "Hf": 0.02, "Sn": 0.01, "Tc": 0.52}, "threshold_shift_V": 0.095, "largest_force_left_eV_per_angstrom": 0.643, "dopants": {"Sn": {"effective_coordination_number": 4.9, "oxygen_bond_angstrom": 2.011, "share_of_its_oxygens_on_Si": 0.46, "share_of_its_oxygens_on_Hf": 0.38}, "Tc": {"effective_coordination_number": 3.81, "oxygen_bond_angstrom": 1.759, "share_of_its_oxygens_on_Si": 0.12, "share_of_its_oxygens_on_Hf": 0.38}}, "Si_O_Si_bridges": 41, "oxygens_on_one_Si": 14, "O_O_bonds": 1}, "structure_from_the_learned_potentials": {"cell_angstrom": [10.5, 10.5, 30.0], "elements": "O O Si O O O O O O O Si O O O Si Si O O Si Si O O Si Si O O Si O Si Si O Si Si Si Si Si O Si Si O Si O Si O O O O O Si O O O O O O Si O O O O O O O Si O O Si O O O O O Hf O O Hf O O O O O Hf Hf Hf O Hf O O O O Hf O O O Hf O O Hf Hf O O O O O O O Hf O O O Hf Hf Hf O O O O O O O O Hf O O O Hf Hf Hf O Hf O Hf O O Hf O O O O Hf Hf Hf O O O O O O O Sn O Sn Tc Tc O Sn O O O Sn O O O O O Sn O O O Sn O", "tags": "010111010010110100001001011111000111000000000101000011110111110111111000211212212211112222212211112211211212211121122121221121121222211211221221111111111111111111111111111", "positions_angstrom": [[8.918, 8.432, 8.35], [7.361, 4.337, 15.601], [9.775, 1.052, 7.116], [10.104, 9.919, 13.142], [9.211, 9.12, 10.818], [5.691, 0.826, 11.236], [4.837, 8.443, 7.948], [9.435, 7.36, 12.799], [6.283, 1.078, 8.564], [0.777, 1.049, 6.529], [6.316, 8.725, 13.548], [5.702, 6.305, 5.52], [0.776, 0.582, 11.141], [5.023, 6.789, 9.991], [7.134, 6.383, 6.392], [0.761, 0.44, 12.728], [3.78, 4.45, 5.265], [2.109, 9.531, 5.404], [1.842, 8.138, 6.246], [5.511, 2.351, 7.918], [7.662, 9.391, 12.945], [2.535, 3.349, 7.218], [4.111, 5.93, 5.916], [8.904, 3.799, 10.498], [6.579, 3.515, 7.696], [2.16, 10.062, 13.142], [0.407, 1.565, 9.907], [6.122, 5.685, 12.21], [9.099, 8.895, 12.42], [8.125, 8.536, 9.762], [4.159, 5.885, 7.539], [8.142, 3.76, 7.418], [2.794, 3.078, 8.788], [2.344, 5.162, 11.798], [4.943, 5.048, 13.127], [10.1, 5.934, 12.432], [8.94, 2.442, 6.817], [2.239, 0.499, 6.102], [9.228, 8.556, 6.76], [8.087, 7.658, 5.99], [5.133, 6.892, 8.383], [8.111, 5.044, 6.392], [3.501, 2.99, 5.954], [4.367, 2.756, 8.987], [4.866, 2.257, 6.444], [2.136, 4.434, 9.47], [2.849, 6.98, 5.597], [7.522, 7.218, 10.551], [3.508, 9.333, 8.278], [3.264, 0.193, 7.384], [6.653, 6.576, 7.934], [2.259, 8.384, 7.814], [6.803, 9.449, 9.696], [1.107, 6.209, 11.84], [10.195, 2.827, 10.601], [6.292, 0.6, 15.252], [0.204, 7.961, 6.302], [3.117, 5.046, 10.358], [7.647, 3.061, 11.195], [5.526, 8.188, 12.216], [5.501, 9.937, 14.341], [3.552, 5.745, 12.702], [8.663, 4.085, 8.928], [5.693, 0.109, 9.787], [4.135, 10.046, 9.635], [9.253, 5.152, 11.303], [6.057, 6.994, 11.225], [1.853, 1.877, 9.276], [10.203, 5.049, 13.796], [9.102, 10.183, 6.507], [2.8, 1.732, 5.172], [9.939, 0.973, 8.736], [10.453, 7.884, 24.402], [5.153, 5.4, 17.358], [8.745, 2.528, 20.855], [6.952, 2.636, 24.404], [1.707, 7.769, 20.848], [1.705, 3.93, 24.776], [3.452, 1.161, 23.015], [5.182, 10.186, 21.081], [10.451, 9.136, 22.818], [3.453, 2.635, 24.402], [5.218, 6.163, 19.508], [10.407, 8.861, 20.661], [8.657, 7.747, 20.733], [8.774, 6.377, 19.198], [8.703, 1.491, 24.828], [3.452, 6.412, 23.016], [6.954, 6.411, 23.016], [8.701, 9.18, 24.776], [8.703, 5.299, 23.304], [8.672, 10.316, 21.174], [10.454, 6.414, 23.012], [1.702, 1.489, 24.826], [1.656, 1.017, 19.591], [5.17, 9.89, 18.093], [2.669, 9.884, 16.028], [10.479, 3.698, 20.686], [3.453, 7.885, 24.403], [5.202, 1.489, 24.828], [1.749, 10.31, 21.201], [3.32, 7.714, 14.425], [10.452, 1.162, 23.016], [7.412, 10.267, 16.089], [3.323, 5.036, 19.17], [5.203, 6.739, 24.828], [3.58, 8.684, 17.475], [6.952, 9.135, 22.82], [10.452, 3.886, 22.822], [1.75, 5.056, 21.141], [6.875, 8.958, 20.72], [8.826, 1.069, 19.457], [6.954, 7.884, 24.403], [3.647, 7.553, 19.163], [7.976, 7.116, 17.092], [5.198, 3.93, 24.777], [8.699, 3.931, 24.778], [2.413, 6.873, 17.113], [6.953, 1.162, 23.016], [5.179, 4.675, 21.044], [8.705, 6.739, 24.828], [5.202, 0.049, 23.303], [8.751, 5.047, 21.102], [0.055, 5.149, 19.299], [3.452, 3.885, 22.818], [3.288, 3.727, 20.689], [7.117, 3.754, 20.722], [1.701, 0.05, 23.301], [5.187, 7.569, 21.075], [5.202, 5.3, 23.304], [5.202, 9.179, 24.776], [8.701, 0.05, 23.303], [6.952, 3.884, 22.82], [2.259, 4.05, 15.584], [3.534, 8.929, 20.751], [1.701, 9.18, 24.774], [6.483, 2.154, 19.593], [6.659, 7.643, 19.109], [3.453, 9.134, 22.819], [10.453, 2.635, 24.404], [1.672, 6.407, 19.365], [1.702, 5.3, 23.304], [1.701, 6.739, 24.828], [7.024, 5.113, 19.255], [1.708, 2.508, 21.0], [2.797, 9.925, 18.924], [4.958, 5.419, 14.762], [6.802, 7.501, 14.469], [8.174, 2.21, 17.587], [0.979, 3.576, 14.128], [5.006, 3.454, 12.953], [6.925, 8.887, 17.422], [8.643, 3.511, 16.514], [2.208, 8.97, 14.577], [0.726, 1.679, 13.715], [6.395, 2.205, 12.384], [5.376, 1.49, 16.323], [0.729, 8.292, 14.91], [10.455, 10.33, 19.264], [3.464, 5.408, 16.25], [0.068, 2.289, 19.11], [9.124, 4.83, 17.465], [7.578, 10.028, 18.96], [1.926, 3.739, 12.41], [6.965, 1.632, 14.178], [6.486, 6.251, 15.957], [3.548, 2.109, 19.224], [10.012, 3.002, 15.59], [5.259, 7.89, 16.633], [5.201, 1.349, 18.331], [10.479, 7.586, 18.97]]}, "structure_after_r2SCAN": {"cell_angstrom": [10.5, 10.5, 30.0], "elements": "O O Si O O O O O O O Si O O O Si Si O O Si Si O O Si Si O O Si O Si Si O Si Si Si Si Si O Si Si O Si O Si O O O O O Si O O O O O O Si O O O O O O O Si O O Si O O O O O Hf O O Hf O O O O O Hf Hf Hf O Hf O O O O Hf O O O Hf O O Hf Hf O O O O O O O Hf O O O Hf Hf Hf O O O O O O O O Hf O O O Hf Hf Hf O Hf O Hf O O Hf O O O O Hf Hf Hf O O O O O O O Sn O Sn Tc Tc O Sn O O O Sn O O O O O Sn O O O Sn O", "tags": "010111010010110100001001011111000111000000000101000011110111110111111000211212212211112222212211112211211212211121122121221121121222211211221221111111111111111111111111111", "positions_angstrom": [[8.918, 8.432, 8.35], [7.482, 4.23, 15.455], [9.775, 1.052, 7.116], [10.147, 10.008, 13.11], [9.245, 9.167, 10.784], [5.727, 0.766, 11.215], [4.837, 8.443, 7.948], [9.548, 7.382, 12.707], [6.283, 1.078, 8.564], [0.777, 1.049, 6.529], [6.424, 8.631, 13.49], [5.702, 6.305, 5.52], [0.921, 0.442, 11.081], [5.06, 6.772, 9.982], [7.134, 6.383, 6.392], [1.035, 0.223, 12.682], [3.78, 4.45, 5.265], [2.109, 9.531, 5.404], [1.842, 8.138, 6.246], [5.511, 2.351, 7.918], [7.729, 9.365, 12.886], [2.535, 3.349, 7.218], [4.111, 5.93, 5.916], [9.002, 3.782, 10.482], [6.579, 3.515, 7.696], [2.149, 9.549, 13.07], [0.456, 1.475, 9.923], [6.274, 5.574, 12.056], [9.192, 8.932, 12.39], [8.155, 8.551, 9.76], [4.159, 5.885, 7.539], [8.142, 3.76, 7.418], [2.794, 3.078, 8.788], [2.431, 5.247, 11.66], [5.066, 4.938, 12.92], [10.23, 5.951, 12.376], [8.94, 2.442, 6.817], [2.239, 0.499, 6.102], [9.228, 8.556, 6.76], [8.087, 7.658, 5.99], [5.133, 6.892, 8.383], [8.111, 5.044, 6.392], [3.501, 2.99, 5.954], [4.367, 2.756, 8.987], [4.866, 2.257, 6.444], [2.062, 4.395, 9.473], [2.849, 6.98, 5.597], [7.603, 7.2, 10.502], [3.508, 9.333, 8.278], [3.264, 0.193, 7.384], [6.653, 6.576, 7.934], [2.259, 8.384, 7.814], [6.806, 9.418, 9.67], [1.248, 6.343, 11.858], [10.228, 2.729, 10.625], [6.441, 0.49, 15.13], [0.204, 7.961, 6.302], [3.052, 5.247, 10.125], [7.746, 3.101, 11.23], [5.604, 8.089, 12.19], [5.61, 9.822, 14.293], [3.718, 5.713, 12.514], [8.663, 4.085, 8.928], [5.7, 0.076, 9.763], [4.133, 10.036, 9.632], [9.447, 5.156, 11.204], [6.149, 6.937, 11.171], [1.862, 1.865, 9.244], [10.372, 5.007, 13.688], [9.102, 10.183, 6.507], [2.8, 1.732, 5.172], [9.939, 0.973, 8.736], [10.668, 7.583, 24.192], [5.208, 5.329, 17.102], [8.953, 2.27, 20.628], [7.168, 2.335, 24.194], [1.901, 7.541, 20.593], [1.921, 3.628, 24.566], [3.668, 0.86, 22.805], [5.394, 9.939, 20.875], [10.667, 8.834, 22.608], [3.668, 2.334, 24.192], [5.4, 5.949, 19.267], [10.58, 8.613, 20.416], [8.843, 7.476, 20.424], [8.981, 6.221, 18.756], [8.918, 1.189, 24.618], [3.668, 6.111, 22.806], [7.169, 6.11, 22.806], [8.917, 8.878, 24.566], [8.919, 4.998, 23.094], [8.878, 10.036, 20.965], [10.669, 6.112, 22.802], [1.917, 1.187, 24.616], [1.858, 0.8, 19.402], [5.322, 9.743, 17.853], [2.473, 9.482, 15.914], [10.679, 3.479, 20.471], [3.668, 7.584, 24.193], [5.418, 1.188, 24.618], [1.97, 10.06, 20.997], [3.288, 7.202, 14.737], [10.668, 0.861, 22.806], [7.593, 10.166, 15.932], [3.545, 4.852, 19.041], [5.419, 6.438, 24.618], [3.708, 8.519, 17.215], [7.167, 8.833, 22.61], [10.667, 3.585, 22.612], [1.928, 4.786, 20.949], [7.1, 8.704, 20.489], [9.03, 0.888, 19.193], [7.17, 7.583, 24.193], [3.891, 7.387, 18.928], [8.158, 6.952, 16.87], [5.414, 3.629, 24.567], [8.915, 3.63, 24.568], [2.462, 6.636, 17.103], [7.168, 0.861, 22.806], [5.412, 4.42, 20.837], [8.921, 6.437, 24.618], [5.418, -0.252, 23.093], [8.956, 4.742, 20.975], [0.206, 4.968, 19.114], [3.668, 3.584, 22.608], [3.498, 3.501, 20.494], [7.347, 3.556, 20.501], [1.917, -0.252, 23.091], [5.402, 7.308, 20.87], [5.418, 4.998, 23.094], [5.418, 8.878, 24.566], [8.917, -0.251, 23.093], [7.168, 3.583, 22.61], [2.386, 4.0, 15.323], [3.738, 8.695, 20.512], [1.916, 8.878, 24.564], [6.737, 1.931, 19.368], [6.796, 7.473, 18.846], [3.668, 8.832, 22.609], [10.668, 2.334, 24.194], [1.861, 6.186, 19.1], [1.917, 4.998, 23.094], [1.917, 6.438, 24.618], [7.264, 4.926, 19.014], [1.913, 2.264, 20.813], [3.0, 9.734, 18.716], [5.147, 5.236, 14.537], [6.992, 7.38, 14.328], [8.53, 2.102, 17.398], [1.116, 3.431, 13.903], [5.029, 3.352, 12.702], [7.069, 8.739, 17.198], [8.856, 3.375, 16.216], [1.94, 8.392, 14.543], [1.347, 1.504, 13.566], [6.489, 2.138, 12.307], [5.557, 1.407, 16.189], [0.416, 7.95, 14.992], [10.655, 10.125, 19.076], [3.536, 5.458, 15.864], [0.305, 2.089, 18.904], [9.517, 4.706, 17.082], [7.795, 9.811, 18.743], [1.983, 3.797, 12.164], [7.085, 1.542, 14.062], [6.614, 6.088, 15.764], [3.76, 1.919, 19.046], [9.968, 2.715, 15.047], [5.438, 7.778, 16.397], [5.391, 1.178, 18.158], [10.674, 7.414, 18.69]]}, "run_times": ["melt and quench of 2 cells with the learned potential PET-MAD, 64 runs (171 atoms): 4,347 to 7,940 s each on 4 vCPUs (AMD EPYC).", "r²SCAN relaxation, 126 runs (171 atoms): 133 to 1,594 s each on 16 vCPUs (AMD EPYC, Intel Xeon).", "HSE06 single point, 4 runs (171 atoms): 742 to 1,314 s each on 16 vCPUs (AMD EPYC)."]}